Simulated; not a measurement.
{"formula": "In2AsP", "space_group": "I-42d", "property": "point defect", "of": {"defect": "P vacancy"}, "method": {"name": "r²SCAN+rVV10 supercell at one k-point, searched from several starting structures in PBEsol, corrected for its size, and set against HSE06's band edges", "program": "VASP 6.6.1, with our DFT code for the band edges and the permittivity, and pydefect 0.10.1 for the correction", "known_error": "Seven anion vacancies' levels were 0.6 eV from measured ones on average; formation energies were 0.5 eV off for Schottky and Frenkel pairs, nearly all in halides, and a like calculation of neutral oxygen vacancies was 0.8 eV off."}, "notes": ["Charges from +3 to −3 were calculated, in a supercell of 48 atoms whose images lie 11.2 Å apart. There, at one mean-value k-point, away from Γ, VASP relaxed 19 defect structures with PBEsol, and then, with r²SCAN+rVV10, the best at each charge that the defect held. A relaxation stops, often at its first step in the second functional, once it is predicted to gain under 4 meV more in the first or 8 meV in the second, and that gain is counted. One that runs out of steps may have up to 50 meV left. The size correction (after Kumagai and Oba) uses a static permittivity of 13.9."], "caution": "Some of these results are doubtful; see the notes after them.", "structure": {"cell": {"a": 5.984, "c": 11.958}, "sites": [["In", "8d", 0.2606, 0.25, 0.125], ["As", "4a", 0, 0, 0], ["P", "4b", 0, 0, 0.5]], "relaxed_in": "r²SCAN+rVV10", "starting_structure": "a calculated one from the Alexandria database"}, "values": {"host_band_gap_eV": 0.91, "stable_charges": [1, -1], "further_charges_may_be_stable": true, "transition_levels": [{"charges": "+1/-1", "above_valence_band_eV": 0.69, "below_conduction_band_eV": 0.22}], "formation_energy_with_fermi_level_at_valence_band_top_eV": {"+3": 1.4, "+2": 1.49, "+1": 1.25, "0": 2.0, "-1": 2.62, "-2": 4.16}, "formation_energy_with_fermi_level_in_mid_gap_eV": 1.7, "growth_for_these_energies": {"favours_the_defect": "most", "chemical_potentials_from_elements_at_0_K_eV": {"P": -0.7}, "in_equilibrium_with": ["elemental In", "solid InAs from the Materials Project"]}, "opposite_growth": {"chemical_potentials_from_elements_at_0_K_eV": {"P": 0.0}, "in_equilibrium_with": ["elemental P"], "adds_to_formation_energy_eV": 0.71}, "capture_of_a_carrier": {"charge_before": -1, "captures": "hole", "zero_phonon_line_eV": 0.63, "relaxation_energy_eV": 0.2, "mean_phonon_energy_meV": 15, "huang_rhys_factor": 13.6, "classical_barrier_to_nonradiative_capture_eV": 0.23, "emission_peak_if_radiative_eV": 0.43, "emission_width_at_300_K_eV": 0.24}}, "ground_state": {"method": "r²SCAN+rVV10", "program": "our DFT code", "energy_above_hull_meV_per_atom": 2, "magnetic_order": "none"}, "notes_on_the_results": {"notes": ["Aligned by the mean electrostatic potential, HSE06's valence-band top lies 0.18 eV below r²SCAN+rVV10's, and its conduction-band bottom 0.14 eV above r²SCAN+rVV10's, whose gap is 0.59 eV with the supercell's settings. Unless it is said below, a deep level stays put while those edges move, so its depth changes by that edge's shift.", "The level (+1/−1) takes more than one electron at once, but there the charge 0 lies 0.06 eV higher, so near that a negative U isn't shown.", "At a charge of +1, its 4 nearest In (at first 2.55 Å away) move by up to 0.3 Å outwards and 0.4 Å inwards. At a charge of −1, its 4 nearest In (at first 2.55 Å away) move about 0.3 Å inwards.", "At a charge of +3 it or the atoms near it can rearrange, but the best such structure that was found misses being stable by 0.15 eV where it comes nearest: its 4 nearest In (at first 2.55 Å away) move about 0.55 Å outwards.", "These energies put the crystal 2 meV per atom above its competing phases of other formulas, which is within the functional's error, so it is taken as level with them, which narrows the chemical potentials' range or fixes them.", "At a charge of −1 the defect can capture a hole from the valence-band top, which frees 0.63 eV. The atoms then move, by 4.4 amu^½ Å in mass-weighted distance, and give 0.20 eV to phonons, so the emission peaks at 0.43 eV. Of that relaxation, 0.03 eV is the correction for the cell's size, mostly for the ions' polarisation beyond it. The motion and its forces are only those within the cell. By the forces that set off that motion, the phonons' mean energy is 15 meV, and so the Huang–Rhys factor is 14. That makes the band 0.13 eV wide at half its height in the cold, and 0.24 eV at 300 K. The two states' parabolas cross 0.23 eV up, which is the classical barrier to capture without light. Any error in HSE06's gap passes into these energies. This capture is at the level (0/−1), 0.63 eV above the valence-band top and 0.28 eV below the conduction-band bottom. That isn't among the levels above, since the state at a charge of 0 misses being stable by 0.06 eV where it comes nearest. In that state, with one unpaired electron, its 4 nearest In (at first 2.55 Å away) move about 0.3 Å inwards. Stiff modes rule the phonons' mean energy, so the Huang–Rhys factor is a lower bound. In our tests in GaN, this method's emission peaks were 0.15 to 0.9 eV too low.", "With the Fermi level at the valence-band top, the formation energy is 5.69 eV at a charge of −3. By these runs that charge is never stable, and in a larger cell the defect may not keep it.", "The remaining notes are on the crystal's structure and ground state.", "At its size, the gap in r²SCAN+rVV10 is typically 20 to 40% too narrow, by our tests, and can be under half the real one."]}, "run_times": {"this_property": ["Our DFT code, r²SCAN single point, 2 runs (8 atoms): 8 s (75 k-points) and 11 s (200 k-points) on 4 vCPUs (AMD EPYC).", "Our DFT code, r²SCAN single point with band energies, 3 runs (8 atoms): from 8 s (147 k-points, bands at 3 k-points) to 22 s (147 k-points, bands at 70 k-points) on 4 vCPUs (AMD EPYC), summing to 42 s.", "Our DFT code, HSE06 single point (8 atoms, 75 k-points): 27 s on 16 vCPUs (AMD EPYC).", "Our DFT code, r²SCAN DFPT Γ-point phonons, permittivity and Born charges with their ground state (8 atoms, 200 k-points, further k-points of its own for the field's response): 44 s on 16 vCPUs (AMD EPYC).", "pydefect, finite-size charge corrections, 23 runs: 1 to 3 s each on 4 vCPUs, summing to 47 s.", "Its runs, timed or not, include those on the perfect crystal, and any on an element, but not those behind its hull of competing phases."]}}